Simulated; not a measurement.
{"formula": "Mg2P2O7", "space_group": "C2/m", "property": "point defect", "of": {"defect": "C on O's site", "site": ["O", "2c", 0, 0, 0.5]}, "method": {"name": "DD-RSH-CAM supercell at one k-point, with the atoms held where r²SCAN left them after a search in PBEsol, and corrected for its size", "program": "VASP 6.6.1, with our DFT code for the band gap and the permittivities, and pydefect 0.10.1 for the correction", "known_error": "Four deep acceptors' levels were 0.4 to 1.2 eV deeper than measured."}, "notes": ["Only the nearest neighbours are listed, so longer bonds may be left out.", "The remaining notes are on the crystal's structure and ground state.", "The gap in r²SCAN is typically 20 to 30% too narrow, by our tests."], "caution": "Some of these results are doubtful; see the notes after them.", "structure": {"cell": {"a": 6.462, "b": 8.288, "c": 4.507, "beta": 103.66}, "sites": [["Mg", "4g", 0, 0.3121, 0], ["P", "4i", 0.2198, 0, 0.4065], ["O", "2c", 0, 0, 0.5], ["O", "4i", 0.3811, 0, 0.7131], ["O", "8j", 0.2264, 0.1524, 0.2203]], "relaxed_in": "r²SCAN", "starting_structure": "a calculated one from the Materials Project"}, "values": {"host_band_gap_eV": 10.12, "stable_charges": null, "transition_levels": [{"charges": "+2/+1", "above_valence_band_eV": 2.82, "below_conduction_band_eV": 7.29}, {"charges": "+1/-1", "above_valence_band_eV": null, "below_conduction_band_eV": null}, {"charges": "-1/-2", "above_valence_band_eV": 6.22, "below_conduction_band_eV": 3.89}]}, "ground_state": {"method": "r²SCAN", "program": "our DFT code", "energy_above_hull_meV_per_atom": 0, "magnetic_order": "none"}, "notes_on_the_results": {"notes": ["Charges from +2 to −2 were calculated, in a supercell of 88 atoms whose images lie 9.8 Å apart. There, at one mean-value k-point, away from Γ, VASP relaxed 16 defect structures with PBEsol, and then, with r²SCAN, the best at each charge that the defect held. A relaxation stops, often at its first step in the second functional, once it is predicted to gain under 4 meV more in the first or 8 meV in the second, and that gain is counted. One that runs out of steps may have up to 50 meV left. The size correction (after Kumagai and Oba) uses a static permittivity of 6.1 to 11.6 by axis. Of three sites it is on the one that is lowest at a charge of −2, by 0.87 and 2.93 eV in PBEsol. Its other charges were started only there, and on another site its levels may differ.", "VASP then ran DD-RSH-CAM on five of the defect's structures and on the perfect cell, with the atoms held. Those are the states that were stable in r²SCAN or might become so, and the hybrid hasn't tested any other charge. The valence-band top is the perfect cell's highest level, moved by r²SCAN's step from its k-point to the true top, and the gap of 10.1 eV is DD-RSH-CAM's by our DFT code. DD-RSH-CAM's share of exact exchange falls from 100% at short range to 38% at long range, which is the inverse of the crystal's electronic permittivity, and is half way between at 0.3 Å.", "At a charge of 0 it was run only without spin, between two states that have spin. So a lower state there may have been missed, and the level that skips it isn't settled.", "As the Fermi level rises through the gap, the defect's charge seems to go from +2 to +1, then −1, then −2. (+2/+1) lies 2.82 eV above the valence-band top and 7.29 eV below the conduction-band bottom. (+1/−1) isn't settled, and came out 4.47 eV above the valence-band top and 5.65 eV below the conduction-band bottom. It takes more than one electron at once, but there the charge 0 lies 0.01 eV higher, so near that a negative U isn't shown. (−1/−2) lies 6.22 eV above the valence-band top and 3.89 eV below the conduction-band bottom.", "Counting from the valence-band top, the study from r²SCAN's energies, in HSE06's gap of 7.5 eV, has (+2/+1) at 1.13 eV; (+1/0) at 2.55 eV; (0/−1) at 2.85 eV; (−1/−2) at 4.47 eV. That puts (+2/+1) 6.37 eV, (+1/0) 4.95 eV, (0/−1) 4.65 eV and (−1/−2) 3.03 eV below HSE06's conduction-band bottom.", "At a charge of −2, it has 2 P at 1.66 Å and 2 Mg at 2.31 Å, where O had 2 P at 1.57 Å, and lies 0.7 Å off the site, and one O atom has moved 0.7 Å towards the defect's site. At a charge of −1, with one unpaired electron and 69% of the atoms' spin on one C, it has 2 P at 1.69 Å, where O had 2 P at 1.57 Å, and lies 0.6 Å off the site, and one O atom has moved 0.7 Å towards the defect's site. At a charge of +1, with one unpaired electron and 68% of the atoms' spin on one C, it has 1 O at 1.48 Å and 2 P at 1.67 to 1.78 Å, where O had 2 P at 1.57 Å, and lies 0.3 Å off the site. At a charge of +2, it has 1 O at 1.32 Å and 1 P at 1.76 Å, where O had 2 P at 1.57 Å (of which 1 P is now 1.89 Å away), and lies 0.5 Å off the site.", "At a charge of 0, DD-RSH-CAM leaves a force of 1.4 eV/Å, net of any in the perfect cell, on an atom of a localised state that misses being stable by 0.01 eV, so that state might gain up to some tenths of an eV by relaxing.", "In the study in r²SCAN, the last hole at a charge of +2 is bound hardly more deeply, if at all, than one that traps itself in the perfect crystal, which gains 0.99 eV with its self-interaction avoided. So it may belong or pass to the host, and that charge may not be stable. In our tests on nine oxides of Zn, Cd or main-group metals, DD-RSH-CAM's gap was always wider than the measured one, by 0.7 eV on average. So this gap may be too wide, and levels may lie nearer one edge or both than is given.", "Another form of this crystal is 4 meV per atom lower, so this one may be unstable to a distortion that this supercell can't hold."]}, "run_times": {"this_property": ["Our DFT code, r²SCAN DFPT permittivity and Born charges with their ground state (11 atoms, 80 k-points, further k-points of its own for the field's response): 8 s on 16 vCPUs (AMD EPYC).", "Our DFT code, RPA@r²SCAN dielectric matrix at one q-point with its ground state (11 atoms, 5 k-points, 1,053 empty bands, 150 eV screening cutoff): 9 s on 16 vCPUs (AMD EPYC).", "Our DFT code, DD-RSH-CAM single point (11 atoms, 48 k-points): 20 s on 16 vCPUs (AMD EPYC).", "Our DFT code, DD-RSH-CAM's screened stand-in single point with band energies (11 atoms, 48 k-points, bands at 2 k-points): 31 s on 16 vCPUs (AMD EPYC).", "Our DFT code, r²SCAN single point (11 atoms, 80 k-points): 5 s on 4 vCPUs (AMD EPYC).", "Our DFT code, HSE06 single point with band energies (11 atoms, 48 k-points, bands at 2 k-points): 16 s on 16 vCPUs (AMD EPYC).", "Our DFT code, r²SCAN single point with band energies (11 atoms, 192 k-points, bands at 4 k-points): 6 s on 4 vCPUs (AMD EPYC).", "Our DFT code, r²SCAN DFPT Γ-point phonons, permittivity and Born charges with their ground state (11 atoms, 80 k-points, further k-points of its own for the field's response): 13 s on 16 vCPUs (AMD EPYC).", "pydefect, finite-size charge corrections, 21 runs: 2 to 3 s each on 4 vCPUs, summing to 55 s.", "Its runs, timed or not, include those on the perfect crystal, and the semilocal search for the defect's structures."]}}